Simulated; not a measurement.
{"title": "Be dissolved in W₂C", "series": ["Be in conducting carbides, between the sites", "Be in conducting carbides, on a metal's site", "Be in conducting carbides, on a non-metal's site", "Guests in W₂C, between the sites", "Guests in W₂C, on the C site", "Guests in W₂C, on the W site"], "method": "Plane-wave PAW DFT in our DFT code, in a neutral periodic cell of the ideal crystal, of fixed size, at 0 K, with no zero-point energy or spin–orbit coupling. The learned potential PET-OMat-S 1.0 proposed starting structures, and gives none of the values. r²SCAN relaxed them with quicker settings: a 2×2×2 k-mesh, a smearing of 0.2 eV, coarser grids, larger cores for a host's late metals, and plane waves that fade out around 390 eV. r²SCAN's energies are single points at those structures, on a 6×6×6 mesh (interpolated from a coarser one) with that cutoff at 390 eV and a search for lower electronic and magnetic states, and are extrapolated from a smearing of 0.1 eV to none. PBEsol, RPBE and optB86b-vdW gave single points on the coarse mesh, with spin only where r²SCAN has moments and with those structures stretched to each one's own lattice, and take r²SCAN's correction for the mesh.", "definitions": "A solution energy is that of putting one guest atom in the crystal, and is positive where that costs energy. The guest comes from hexagonal close-packed Be. A removed host atom goes to a reservoir at either of two limits. Each is where the host meets that pure element (body-centred cubic W; diamond) or, if that comes first, where the other element's vacancies cost nothing. Each method has its own limits, which are named as in r²SCAN. These are outer bounds, which ignore antisites, the host's other compounds and any that the guest would form. A relaxation volume is by how much the defect would swell the crystal at a fixed shape (which the bulk modulus also assumes), from the cell's pressure. The strain energy is roughly what that swelling would take off the solution energy, and hasn't been taken off. A route's highest saddle includes the making of any vacancy, and so is its activation energy in equilibrium, along its easiest direction. Routes and sites that aren't listed aren't compared, and may be lower.", "known_errors": "These solution energies haven't been checked against measurements. Interstitials' barriers in compounds haven't been checked against measurements. In compounds, activation energies were on average 51% off the measured ones, and 9 of 10 were too high. That misses our mark for the values. In tests, a final mesh 1.6 times as dense moved 9 solution energies by 0.03 eV on average (0.9% of their size, and 0.06 eV at most). Cells of twice the size moved 15 solution energies by 0.05 eV on average (1.4% of their size, and 0.19 eV at most). VASP in our DFT code's place moved 9 solution energies by 0.01 eV on average (0.3% of their size, and 0.03 eV at most).", "host": {"name": "W₂C", "structure": "ε-Fe₂N type, a hexagonal metal with half its octahedral holes filled", "space_group": "P-31m (162)", "r²SCAN lattice constants, Å": [5.226, 5.226, 4.745], "r²SCAN bulk modulus, GPa": 352, "supercell": "108 sites, at least 11.48 Å from their images", "formation energy, eV per atom": {"r²SCAN": -0.03, "PBEsol": -0.08, "RPBE": -0.05, "optB86b-vdW": -0.07}, "r²SCAN mean Bader charges, e": {"W": 0.89, "C": -1.78}, "r²SCAN chemical potentials, in eV from the pure elements'": {"W-rich": {"W": 0.0, "C": -0.08}, "C-rich": {"W": -0.04, "C": 0.0}}}, "sites": {"on the W site": {"solution energy, eV": {"against pure W": {"r²SCAN": 0.71, "PBEsol": 0.88, "RPBE": 0.72, "optB86b-vdW": 0.79}, "W-rich": {"r²SCAN": 0.71, "PBEsol": 0.86, "RPBE": 0.7, "optB86b-vdW": 0.77}, "C-rich": {"r²SCAN": 0.66, "PBEsol": 0.76, "RPBE": 0.64, "optB86b-vdW": 0.69}}, "agreement": "r²SCAN, PBEsol, RPBE and optB86b-vdW put its value against pure W from 0.71 to 0.88 eV, a spread of 24% of r²SCAN's value.", "in r²SCAN": {"guest's nearest atoms' distances, Å": {"C": [1.98, 1.98, 2.16]}, "guest's Bader charge, e": 1.58, "guest's Bader volume, Å³": 2.5, "guest's moment, μB": 0.0, "relaxation volume, Å³": -4.1, "those distances in the perfect crystal, Å": {"C": [2.1, 2.12, 2.12]}, "guest's distance from the site, Å": 0.39, "largest move of a host atom, Å": 0.19, "strain energy of the fixed cell, eV": 0.01, "atoms around the guest (x y z from it, Å)": "C 1.49 -0.34 -1.26; C -1.04 1.12 -1.26; C -0.99 -1.72 0.86; W 0.72 1.25 2.21; W 2.43 1.17 -0.15; W -0.20 2.69 -0.15; W 0.68 1.18 -2.50; W -1.87 -0.33 2.15; W 0.65 -1.79 2.15; W 2.47 -1.83 -0.17; W -2.82 1.23 -0.17; W 0.75 -1.78 -2.57; W -1.92 -0.24 -2.57; C 1.58 2.73 0.98; W -0.17 -3.37 -0.12; W -2.83 -1.83 -0.12"}}, "on the C site": {"solution energy, eV": {"against pure C": {"r²SCAN": 1.61, "PBEsol": 1.75, "RPBE": 1.57, "optB86b-vdW": 1.65}, "W-rich": {"r²SCAN": 1.53, "PBEsol": 1.54, "RPBE": 1.47, "optB86b-vdW": 1.49}, "C-rich": {"r²SCAN": 1.61, "PBEsol": 1.75, "RPBE": 1.57, "optB86b-vdW": 1.65}}, "agreement": "r²SCAN, PBEsol, RPBE and optB86b-vdW put its value against pure C from 1.57 to 1.75 eV, a spread of 11% of r²SCAN's value.", "in r²SCAN": {"guest's nearest atoms' distances, Å": {"W": [2.18, 2.18, 2.18, 2.18, 2.18, 2.19]}, "guest's Bader charge, e": 1.09, "guest's Bader volume, Å³": 2.7, "guest's moment, μB": 0.0, "relaxation volume, Å³": 3.3, "those distances in the perfect crystal, Å": {"W": [2.12, 2.12, 2.12, 2.12, 2.12, 2.12]}, "guest's distance from the site, Å": 0.0, "largest move of a host atom, Å": 0.09, "strain energy of the fixed cell, eV": 0.01, "atoms around the guest (x y z from it, Å)": "W 1.78 0.05 -1.26; W 0.94 1.52 1.26; W -0.85 -1.57 -1.26; W 0.84 -1.57 1.26; W -0.94 1.52 -1.26; W -1.79 0.05 1.26; C 2.62 1.51 0.00; C 0.00 -3.03 0.00; C -2.62 1.51 0.00", "each Wyckoff site's energy over the lowest, with the quicker settings, eV": [["1a", 0.47], ["2d", 0.0]]}}, "added, as an interstitial": {"solution energy, eV": {"r²SCAN": 1.68, "PBEsol": 1.66, "RPBE": 1.68, "optB86b-vdW": 1.59}, "agreement": "r²SCAN, PBEsol, RPBE and optB86b-vdW put it from 1.59 to 1.68 eV, a spread of 5% of r²SCAN's value.", "in r²SCAN": {"form": "The guest lies off the sites, 1.97 Å from the nearest.", "guest's nearest atoms' distances, Å": {"C": [1.84], "W": [2.24, 2.24, 2.24, 2.33, 2.33, 2.33]}, "guest's Bader charge, e": 1.15, "guest's Bader volume, Å³": 2.9, "guest's moment, μB": 0.0, "relaxation volume, Å³": 6.2, "atoms around the guest (x y z from it, Å)": "C 0.00 0.00 1.84; W 1.00 -1.73 1.02; W 1.00 1.73 1.02; W -2.00 0.00 1.02; W -0.90 1.56 -1.49; W -0.90 -1.56 -1.49; W 1.80 0.00 -1.49; C 0.00 0.00 -2.62; C 0.00 -3.04 -0.27; C 2.63 -1.52 -0.27; C -2.63 1.52 -0.27; C -2.63 -1.52 -0.27; C 2.63 1.52 -0.27; C 0.00 3.04 -0.27", "strain energy of the fixed cell, eV": 0.03}}}, "compared": {"W-rich": {"lowest of these sites": {"r²SCAN": "W site", "PBEsol": "W site", "RPBE": "W site", "optB86b-vdW": "W site"}, "each route's highest saddle over the guest on its lowest site, eV": {"as an interstitial": {"r²SCAN": 3.08, "PBEsol": 2.93, "RPBE": 3.0, "optB86b-vdW": 2.85}, "by W vacancies": {"r²SCAN": 3.82, "PBEsol": 4.27, "RPBE": 3.69, "optB86b-vdW": 4.0}}, "lowest of these routes": {"r²SCAN": "as an interstitial", "PBEsol": "as an interstitial", "RPBE": "as an interstitial", "optB86b-vdW": "as an interstitial"}}, "C-rich": {"lowest of these sites": {"r²SCAN": "W site", "PBEsol": "W site", "RPBE": "W site", "optB86b-vdW": "W site"}, "each route's highest saddle over the guest on its lowest site, eV": {"as an interstitial": {"r²SCAN": 3.12, "PBEsol": 3.03, "RPBE": 3.05, "optB86b-vdW": 2.93}, "by W vacancies": {"r²SCAN": 3.77, "PBEsol": 4.16, "RPBE": 3.64, "optB86b-vdW": 3.92}}, "lowest of these routes": {"r²SCAN": "as an interstitial", "PBEsol": "as an interstitial", "RPBE": "as an interstitial", "optB86b-vdW": "as an interstitial"}}}, "run_times": ["r²SCAN relaxation of the perfect supercell, in our DFT code (108 atoms): 67 s on 16 vCPUs (AMD EPYC).", "r²SCAN single points at the full cutoff, on the fine mesh with a search for lower electronic states, and on the coarse mesh, in our DFT code (108 atoms): 390 s on 32 vCPUs (AMD EPYC).", "single points in PBEsol, RPBE, optB86b-vdW, in our DFT code (108 atoms): 149 s on 8 vCPUs (AMD EPYC).", "relaxations of a reference crystal or molecule in each functional, in our DFT code, 8 runs (1 to 9 atoms): 4 to 70 s each on 8 vCPUs (AMD EPYC).", "a search for single sites' forms with the learned potential PET-OMat-S 1.0, which only proposes structures, 2 runs (108 atoms): 83 to 97 s each on 4 vCPUs (AMD EPYC).", "r²SCAN relaxations of one site, in our DFT code, 2 runs (108 atoms): 129 to 208 s each on 8 vCPUs (AMD EPYC 9755).", "r²SCAN single points at the full cutoff, on the fine mesh with a search for lower electronic states, and on the coarse mesh, in our DFT code, 6 runs (108 to 109 atoms): 31 to 48 s each on one H100.", "single points in PBEsol, RPBE, optB86b-vdW, in our DFT code, 3 runs (108 to 109 atoms): 10 to 23 s each on one H100.", "a search for forms and paths with the learned potential PET-OMat-S 1.0, which only proposes structures (109 atoms): 1,688 s on 8 vCPUs (AMD EPYC).", "a stretch of the search for the lowest path, which is many r²SCAN relaxations and elastic bands, in our DFT code (109 atoms): 125 s on one H100."]}